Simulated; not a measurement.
{"material": "amorphous Si₉₄P₆ oxide", "family": "silicate glasses and oxynitrides", "design": {"base": "Si", "second": "P", "second_percent": 6, "third": null, "third_percent": 0, "fourth": null, "fourth_percent": 0, "nitrogen": 0}, "nominal_atomic_percent": {"O": 67.0, "P": 1.98, "Si": 31.02}, "method": "One cell of this glass, which learned potentials quenched from the melt and DFT then relaxed. One cell's values scatter about the glass's. Springs kept the hot anions from pairing. So fast a quench leaves more disorder than a real glass has, and the composition may really crystallise or unmix. VASP then calculated the cells in r²SCAN+rVV10 at one k-point, without spin. A cell counts as relaxed if no force is over 0.15 eV/Å. A learned potential proposes how the ions follow a strain or a field, and directions in which it slides are pinned. That can leave one cell's modulus a fifth too high. The moduli are Voigt's averages, an upper bound. Neighbours are counted within 1.32 times the cation's usual distance to its three nearest anions, and their means are over the cations. The mean bond length averages each kind of bond's median. The formation energy is from the elements' crystals and molecules, whose runs had their own cutoff and k-meshes, with no correction. The electrons' responses are plain r²SCAN's. The spectrum is of independent electrons on a finer mesh, with the empty bands raised by HSE06's shift. Tauc's line is fitted where α is 30,000 to 200,000 per cm, and no gap is given where it ends well below the cells' lowest transitions. The index is at 633 nm, from ε∞ in a finite field, with that spectrum's dispersion.", "check_against_measurements": {"summary": "Against measurements on dense films and bulk glasses of oxides and oxynitrides, this method's mean error, and its root-mean-square error in a change, were: density 1% low and 5% (45 cases); Young's modulus 18% low and 21% (29 cases); index 1% high and 3% (34 cases); dielectric constant κ 3% low and 37% (76 cases); Tauc gap 13% low and 23% (31 cases, and 1 with no value). Over amorphous materials of all sorts, they were 1% high and 2% for 50 bond lengths, and 1% high and 13% for 53 coordination numbers. No formation energy or thermal conductivity was compared.", "properties": {"density": {"bar": "met", "least_change_taken_as_resolved": "12%"}, "Young's modulus": {"bar": "missed, with an error in a change of 21% (23% among films), against a bar of 11% and 64% for predicting no change", "least_change_taken_as_resolved": "26%"}, "refractive index": {"bar": "missed, with an error in a change of 4.1% among films, against a bar of 3.5% and 19% for predicting no change", "least_change_taken_as_resolved": "7%"}, "dielectric constant κ": {"bar": "missed, with an error in a change of 37% (45% among films), against a bar of 15% and 90% for predicting no change", "least_change_taken_as_resolved": "45%"}, "Tauc gap": {"bar": "missed, with an error in a change of 23%, against a bar of 9% and 39% for predicting no change", "least_change_taken_as_resolved": "26%"}, "mean bond length": {"bar": "missed, with an error in a change of 2.7% among films, against a bar of 2% and 22% for predicting no change", "least_change_taken_as_resolved": "4%"}, "mean coordination number": {"bar": "missed, with an error in a change of 13% (15% among films), against a bar of 10% and 69% for predicting no change", "least_change_taken_as_resolved": "17%"}}}, "atoms_in_the_cell": {"O": 67, "P": 2, "Si": 31}, "density_g_per_cm3": 2.169, "youngs_modulus_gpa": 69.095, "mean_coordination": 4.0, "mean_bond_length_angstrom": 1.612, "formation_energy_ev_per_atom": -2.932, "static_dielectric_constant": 3.796, "refractive_index": 1.454, "tauc_gap_ev": 8.074, "bulk_modulus_gpa": 41.412, "shear_modulus_gpa": 28.273, "electronic_dielectric_constant": 2.092, "hse06_gap_between_levels_at_gamma_ev": 4.772, "failures": [], "structure_from_the_learned_potential": {"cubic_cell_side_angstrom": 11.536, "positions_angstrom": {"O": [[7.45, 6.762, 9.881], [5.483, 5.546, 6.694], [0.425, 6.08, 8.506], [3.017, 7.744, 10.452], [9.821, 4.824, 0.472], [11.428, 6.587, 10.851], [9.565, 7.538, 5.874], [4.208, 2.688, 7.599], [6.373, 3.069, 6.471], [0.843, 5.291, 1.388], [7.528, 10.631, 3.128], [0.686, 8.412, 9.361], [9.573, 1.362, 3.467], [8.036, 5.0, 6.631], [2.116, 1.508, 6.651], [9.102, 2.808, 5.524], [3.616, 10.257, 6.402], [6.562, 4.492, 8.792], [6.312, 1.622, 1.34], [7.772, 9.518, 5.57], [7.945, 3.672, 1.984], [9.577, 3.603, 8.043], [4.86, 5.936, 4.175], [0.938, 9.48, 3.765], [4.728, 1.07, 5.647], [4.171, 3.517, 5.005], [0.146, 3.695, 9.553], [8.086, 2.074, 11.153], [6.94, 11.375, 11.163], [0.621, 0.166, 10.747], [10.614, 1.269, 0.997], [9.641, 10.93, 10.913], [11.258, 1.861, 7.406], [0.22, 6.982, 4.635], [0.453, 11.41, 5.527], [10.487, 7.091, 1.654], [10.01, 10.585, 2.294], [7.72, 7.913, 7.59], [4.802, 7.928, 6.083], [2.868, 4.705, 3.034], [8.787, 8.381, 3.129], [2.004, 3.876, 7.872], [5.574, 1.843, 10.466], [9.905, 7.51, 9.07], [3.314, 6.045, 0.849], [8.003, 6.262, 1.651], [7.027, 7.071, 5.144], [10.538, 5.023, 5.986], [2.39, 8.091, 5.358], [2.892, 8.295, 7.924], [7.82, 0.454, 5.344], [7.096, 4.713, 11.325], [2.362, 5.225, 10.085], [4.947, 5.929, 10.307], [8.134, 9.396, 0.838], [7.048, 2.259, 3.832], [5.491, 10.508, 4.602], [0.851, 11.186, 8.114], [9.503, 5.938, 3.788], [0.538, 0.452, 3.017], [5.333, 3.783, 2.623], [2.848, 11.305, 4.189], [2.563, 10.26, 9.763], [8.012, 9.328, 9.768], [2.374, 1.475, 9.232], [10.252, 1.63, 9.81], [2.03, 7.235, 2.818]], "P": [[11.341, 7.157, 9.436], [6.737, 1.465, 11.289]], "Si": [[8.226, 4.813, 0.915], [4.334, 4.458, 3.7], [9.137, 6.93, 2.566], [0.726, 0.696, 6.878], [7.108, 10.683, 4.687], [11.019, 5.87, 0.753], [4.87, 2.579, 6.126], [8.026, 8.01, 6.005], [3.449, 6.214, 10.795], [8.618, 9.779, 2.325], [2.682, 2.382, 7.904], [3.423, 8.654, 6.442], [6.481, 5.464, 10.062], [1.626, 0.037, 9.503], [8.153, 10.329, 11.043], [5.518, 6.614, 5.484], [10.357, 6.365, 5.097], [4.145, 11.198, 5.178], [1.278, 4.704, 9.028], [1.382, 7.963, 4.115], [6.605, 4.501, 7.196], [8.406, 1.737, 4.536], [10.618, 0.662, 11.032], [2.356, 8.72, 9.372], [2.253, 5.823, 2.047], [6.628, 2.816, 2.38], [10.695, 2.672, 8.716], [8.231, 7.905, 9.094], [9.338, 4.05, 6.506], [10.55, 0.572, 2.455], [1.232, 11.044, 4.125]]}}, "structure_relaxed_by_dft": {"cubic_cell_side_angstrom": 11.534, "positions_angstrom": {"O": [[7.473, 6.724, 9.907], [5.483, 5.549, 6.715], [0.422, 6.084, 8.493], [3.023, 7.731, 10.425], [9.81, 4.803, 0.476], [11.415, 6.548, 10.837], [9.561, 7.535, 5.871], [4.217, 2.689, 7.619], [6.378, 3.078, 6.465], [0.84, 5.273, 1.384], [7.544, 10.63, 3.147], [0.666, 8.402, 9.39], [9.578, 1.365, 3.466], [8.038, 5.018, 6.615], [2.129, 1.498, 6.655], [9.084, 2.833, 5.495], [3.616, 10.268, 6.411], [6.594, 4.483, 8.791], [6.284, 1.659, 1.304], [7.771, 9.513, 5.593], [7.935, 3.676, 2.026], [9.557, 3.6, 8.023], [4.837, 5.945, 4.202], [0.937, 9.486, 3.74], [4.723, 1.08, 5.655], [4.16, 3.525, 5.027], [0.137, 3.696, 9.528], [8.173, 2.021, 11.239], [6.935, 11.386, 11.151], [0.588, 0.176, 10.747], [10.611, 1.288, 0.994], [9.623, 10.931, 10.905], [11.259, 1.879, 7.372], [0.23, 6.999, 4.642], [0.464, 11.405, 5.519], [10.482, 7.083, 1.637], [10.016, 10.592, 2.285], [7.71, 7.885, 7.604], [4.801, 7.931, 6.125], [2.862, 4.708, 3.04], [8.803, 8.381, 3.128], [2.0, 3.872, 7.848], [5.698, 1.917, 10.392], [9.9, 7.49, 9.073], [3.307, 6.032, 0.836], [7.997, 6.255, 1.652], [7.017, 7.073, 5.147], [10.551, 5.026, 5.982], [2.419, 8.113, 5.317], [2.83, 8.309, 7.904], [7.85, 0.452, 5.359], [7.084, 4.676, 11.346], [2.362, 5.221, 10.064], [4.954, 5.911, 10.301], [8.124, 9.408, 0.848], [7.028, 2.206, 3.818], [5.502, 10.522, 4.616], [0.835, 11.197, 8.113], [9.512, 5.936, 3.784], [0.545, 0.466, 3.01], [5.327, 3.79, 2.653], [2.853, 11.304, 4.19], [2.535, 10.26, 9.774], [8.005, 9.298, 9.785], [2.362, 1.477, 9.236], [10.244, 1.623, 9.771], [2.017, 7.231, 2.797]], "P": [[11.332, 7.142, 9.439], [6.787, 1.485, 11.274]], "Si": [[8.219, 4.794, 0.931], [4.32, 4.466, 3.721], [9.138, 6.926, 2.56], [0.727, 0.7, 6.867], [7.119, 10.684, 4.707], [11.013, 5.848, 0.75], [4.872, 2.585, 6.141], [8.022, 7.999, 6.019], [3.452, 6.202, 10.781], [8.627, 9.78, 2.331], [2.687, 2.38, 7.908], [3.413, 8.665, 6.441], [6.487, 5.432, 10.075], [1.6, 0.043, 9.512], [8.138, 10.327, 11.04], [5.508, 6.622, 5.505], [10.367, 6.37, 5.092], [4.147, 11.206, 5.185], [1.275, 4.703, 9.007], [1.388, 7.972, 4.095], [6.616, 4.507, 7.197], [8.405, 1.735, 4.528], [10.579, 0.683, 11.026], [2.336, 8.72, 9.371], [2.247, 5.814, 2.038], [6.61, 2.814, 2.382], [10.684, 2.674, 8.689], [8.226, 7.876, 9.107], [9.337, 4.064, 6.488], [10.556, 0.584, 2.446], [1.237, 11.046, 4.111]]}}, "run_times": ["melt and quench on the learned potential PET-MAD-S 1.6 (with VASP's single points, to correct its pressure), 6 runs (100 atoms): 3,804 to 7,170 s each on 4 vCPUs (AMD EPYC, Intel Xeon).", "r²SCAN+rVV10 relaxation in VASP, 6 runs (100 atoms): 264 to 496 s each on 16 vCPUs (AMD EPYC, Intel Xeon).", "r²SCAN response to a field in VASP, 4 runs (100 atoms): 648 to 1,640 s each on 16 vCPUs (AMD EPYC, Intel Xeon).", "r²SCAN response to a field in VASP (again, by damped steps, as the Born charges had missed their sum rule), 3 runs (100 atoms): 1,008 to 2,924 s each on 16 vCPUs (AMD EPYC, Intel Xeon).", "r²SCAN+rVV10 force constants in VASP, 4 runs (100 atoms): 435 to 717 s each on 16 vCPUs (AMD EPYC, Intel Xeon).", "r²SCAN+rVV10 elastic constants in VASP, 6 runs (100 atoms): 817 to 1,440 s each on 16 vCPUs (AMD EPYC).", "HSE06 levels in VASP, 4 runs (100 atoms): 117 to 160 s each on 16 vCPUs (AMD EPYC).", "r²SCAN optical spectrum in VASP, 4 runs (100 atoms): 417 to 1,061 s each on 16 vCPUs (AMD EPYC, Intel Xeon)."]}